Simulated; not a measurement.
{"formula": "PdAgAu2Sn6", "space_group": "P2_1/c", "property": "Bader charges", "method": {"name": "r²SCAN, with Bader's analysis of the density", "program": "our DFT code", "known_error": "In our tests on over 100 crystals, our DFT code's and VASP's mean charges of an element differed by 0.01 e in the median, and by about 0.3 e at most, in perchlorates, where our DFT code's match a calculation with all the electrons."}, "notes": ["Sites are numbered by element in the order of the structure's list, and are given only where an element's atoms differ by 0.05 e or more.", "A Bader charge is not an oxidation state: in a salt it's usually smaller, and in an alloy it also counts how the atoms share the space.", "Our own script averages the atoms' charges, and gives any maximum of the density on a bond between two like atoms of a non-metal or metalloid to those atoms.", "Electrons between the atoms, as in an electride, count as an atom's unless the density has a maximum there.", "The values leave out spin–orbit coupling.", "The remaining notes are on the crystal's structure and ground state.", "r²SCAN puts grey tin, the reference for Sn, about 0.1 eV per atom too far below white tin, the metal (against the real difference in Mehl et al., arXiv:2010.07168). So a metal's formation energy can be about 0.1 eV too high for each Sn atom, as our fit to measured intermetallics also finds, with a wide scatter. That changes its energy above the hull only where elemental Sn is a competing phase."], "values": {"mean_charges_e": {"Pd": -0.64, "Ag": -0.3, "Au": -0.78, "Sn": 0.42}, "charges_of_unlike_sites_e": {"Sn1": 0.4, "Sn2": 0.39, "Sn3": 0.46}, "mean_basin_volumes_Å3": {"Pd": 20.0, "Ag": 21.1, "Au": 24.2, "Sn": 23.6}}, "structure": {"cell": {"a": 7.138, "b": 6.543, "c": 12.002, "beta": 124.46}, "sites": [["Pd", "2a", 0, 0, 0], ["Ag", "2d", 0.5, 0, 0.5], ["Au", "4e", 0.2118, 0.2109, 0.7361], ["Sn", "4e", 0.0697, 0.1386, 0.4151], ["Sn", "4e", 0.2492, 0.6156, 0.4016], ["Sn", "4e", 0.3959, 0.5922, 0.7394]], "relaxed_in": "r²SCAN", "starting_structure": "a calculated one from the Alexandria database"}, "ground_state": {"method": "r²SCAN", "program": "our DFT code", "energy_above_hull_meV_per_atom": 85, "magnetic_order": "none"}, "run_times": {"this_property": ["Our DFT code, r²SCAN single point with Bader charges (20 atoms, 200 k-points): 81 s on 16 vCPUs (Intel Xeon)."]}}